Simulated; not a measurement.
{"formula": "C4HN7O3", "space_group": "P2_1/c", "property": "spin–orbit splittings at the band edges", "method": {"name": "r²SCAN with spin–orbit coupling", "program": "dft", "known_error": "In our tests on 11 semiconductors with no atom heavier than tellurium, r²SCAN's split-off energies were typically 5% under the measured ones (in Carrier and Wei, arXiv:cond-mat/0403409), while its gaps are usually too narrow, and its spin splittings have had only one test against measurement (Sakano et al., arXiv:1205.3005)."}, "notes": ["The bands, and so the gap, were made self-consistent with spin–orbit coupling, with no atom moved.", "The crystal has an inversion, which with time reversal keeps every level twofold, so no band's spins are split.", "Coordinates of k are in the reciprocal axes of the conventional cell.", "The remaining notes are on the crystal's structure and ground state.", "In a crystal of molecules, the gap in r²SCAN+rVV10 was typically 35 to 45% narrower than by G₀W₀ in our tests."], "structure": {"cell": {"a": 9.317, "b": 5.114, "c": 16.925, "beta": 117}, "sites": [["C", "4e", 0.077, 0.0808, 0.1465], ["C", "4e", 0.0806, 0.586, 0.3563], ["C", "4e", 0.2105, 0.0867, 0.9051], ["C", "4e", 0.2255, 0.1995, 0.4597], ["H", "4e", 0.2509, 0.7489, 0.5708], ["O", "4e", 0.2485, 0.5975, 0.6063], ["O", "4e", 0.2779, 0.712, 0.3321], ["O", "4e", 0.469, 0.0923, 0.9128], ["N", "4e", 0.0982, 0.8975, 0.1005], ["N", "4e", 0.1226, 0.7593, 0.314], ["N", "4e", 0.1821, 0.272, 0.1999], ["N", "4e", 0.2421, 0.0197, 0.5042], ["N", "4e", 0.3113, 0.1843, 0.6977], ["N", "4e", 0.3344, 0.0137, 0.8902], ["N", "4e", 0.4307, 0.1095, 0.7055]], "relaxed_in": "r²SCAN+rVV10", "starting_structure": "a measured one from the Crystallography Open Database"}, "values": {"r²SCAN_gap_without_the_coupling_eV": 2.38, "r²SCAN_gap_with_the_coupling_eV": 2.38, "valence_top_at": "near k = (0, 0.42, 0)", "conduction_bottom_at": "Γ", "valence_spin_splitting_meV": 0, "valence_spin_splitting_coefficient_α_eV_Å": 0, "conduction_spin_splitting_meV": 0, "conduction_spin_splitting_coefficient_α_eV_Å": 0}, "ground_state": {"method": "r²SCAN+rVV10", "program": "dft", "energy_above_hull_meV_per_atom": 774, "magnetic_order": "none"}, "notes_on_the_results": {"notes": ["Without the coupling, neither edge is a threefold level that lies clear of the other bands, so no split-off energy is given.", "The remaining notes are on the crystal's structure and ground state.", "Its volume ends 7% smaller than in the measured structure from which it began. The calculation leaves out thermal and zero-point expansion."]}, "run_times": {"this_property": ["r²SCAN single point, 2 runs (60 atoms): 9 s (16 k-points) and 22 s (60 k-points) on 16 vCPUs (Intel Xeon).", "r²SCAN single point with band energies, 2 runs (60 atoms, 16 k-points): 18 s (bands at 31 k-points) and 36 s (bands at 43 k-points) on 16 vCPUs (Intel Xeon).", "r²SCAN+SOC single point with band energies (60 atoms, 16 k-points, with a search for the band edges over many further k-points): 33 s on 16 vCPUs (Intel Xeon).", "Together these used 31 vCPU-minutes."]}}